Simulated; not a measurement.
{"formula": "La2Sc4Si3O2", "space_group": "I4/mmm", "property": "plasma frequency and Fermi velocity", "method": {"name": "r²SCAN", "program": "The DFT code and BoltzTraP2 26.3.1", "known_error": "In our tests on 28 metals, its plasma frequencies missed the measured ones by 13% in the median and were mostly too high, most of all in the magnets Fe and FeSn, at 1.7 and 2.6 times the measured."}, "notes": ["BoltzTraP2 interpolated the bands from 108 irreducible k-points. The sums over the Fermi surface are at 300 K, without spin–orbit coupling. The plasma frequency is Drude's, unscreened. All electrons are taken to have one mean free path λ, which isn't calculated. Correlations that make electrons heavier are left out.", "These are the figures of the magnetic order that is given, and can change much with that order.", "The remaining notes are on the crystal's structure and ground state.", "r²SCAN can give a metal moments that are too large, or that the real one lacks, and can choose the wrong order."], "values": {"plasma_frequency_eV": 1.94, "rms_fermi_velocity_1e5_m_per_s": 2.99, "resistivity_times_mean_free_path_1e-16_ohm_m2": 41.2, "lowest_plasma_frequency_eV": 1.36, "highest_plasma_frequency_eV": 2.17, "resistivity_times_mean_free_path_along_best_axis_1e-16_ohm_m2": 34.9, "resistivity_times_mean_free_path_along_worst_axis_1e-16_ohm_m2": 64.9, "spin_polarisation_of_current_percent": 31}, "structure": {"cell": {"a": 4.307, "c": 23.643}, "sites": [["La", "4e", 0, 0, 0.3049], ["Sc", "8g", 0, 0.5, 0.0761], ["Si", "2a", 0, 0, 0], ["Si", "4e", 0, 0, 0.1608], ["O", "4e", 0, 0, 0.4164]], "relaxed_in": "r²SCAN", "starting_structure": "a calculated one from the Alexandria database"}, "ground_state": {"method": "r²SCAN", "program": "dft", "energy_above_hull_meV_per_atom": 37, "magnetic_order": "ferromagnetic", "kind_of_order_is_decided_in_this_method": false}, "notes_on_the_results": {"notes": ["The plasma frequency is 2.17 eV in the ab plane and 1.36 along c, with a root mean square of 1.94.", "The resistivity times λ is 34.9 × 10⁻¹⁶ Ω m² in the ab plane and 64.9 along c, with a harmonic mean of 41.2.", "The mean plasma frequency is 1.57 eV for the majority spin and 1.14 eV for the minority spin, which add in squares. In these sums the two spins have 0.17 and 0.16 states per eV and atom, with root-mean-square velocities of 3.36 and 2.52 × 10⁵ m/s. With one relaxation time, the current's spin polarisation is 31%, in favour of the majority spin."]}, "run_times": {"this_property": ["r²SCAN single point with band energies, 3 runs (11 atoms, 512 k-points, spin-polarised): from 16 s (bands at 45 k-points) to 47 s (bands at 320 k-points) on 16 vCPUs (AMD EPYC), summing to 90 s.", "BoltzTraP2, band interpolation and Boltzmann transport, 2 runs (11 atoms, 13 bands): 3 s (45 irreducible k-points) and 3 s (108 irreducible k-points) on 4 vCPUs (Intel Xeon).", "Together these used 24 vCPU-minutes."]}}